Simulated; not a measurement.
{"material": "amorphous SiO₂/largely crystalline HfO₂ with an oxide layer of 75% Ta and 25% Pr", "family": "dipole layers between amorphous silica and largely crystalline hafnia", "design": {"dopant": "Pr", "codopant": "Ta", "share": 75}, "added_cations_1e14_per_cm2": {"Pr": 1.81, "Ta": 5.44}, "method": "Learned potentials made this structure. NEP89 quenched the two films, and PET-MAD relaxed them, and then, with every mass set to 25 u, melted the middle of the stack at 5000 K, held it at 3200 K for 4.5 ps, cooled it to 1400 K in 9 ps and then to 100 K, and relaxed it. r²SCAN in our DFT code at 500 eV (PAW, Γ point, dipole correction) then relaxed it for up to 12 steps, towards 0.12 eV/Å. Atoms tagged 0 stayed where the potentials put them, and those tagged 2 moved as one body. The undoped stacks' and crystalline oxides' values were calculated beforehand in our DFT code, with the same PAW files. A threshold shift is the vacuum step of a blank, which is the same stack with a layer of HfO₂, less this stack's. The learned potential is poor for open 4f shells, so it melted La in place of Pr, and only the DFT relaxation tells the two apart. There Pr is trivalent, with its 4f electrons held in the core, so their levels are left out of the gap.", "check_against_measurements": "This method missed its check: for six elements, differences between mean shifts were 0.32 V off, where 0.25 was allowed and predicting no change gives 0.44. That supports a large change's direction, and not its size. The other quantities are unchecked. No measured shift was compared for Pr.", "limits": "There is no silicon channel, gate metal or fixed charge, and the layer was put at the interface by hand. The potentials have no explicit long-range electrostatics. PET-MAD's energies favour large dipoles more than r²SCAN's do, so it probably exaggerates differences between layers. The slab's free faces can set its gap. The melt's height is fixed by an assumed volume for each oxide, which the added thickness mostly repeats.", "note": "This is one small glass. Its step scatters from glass to glass by 0.6 to 1.2 V, depending on the layer, so only the mean of many is a prediction. A state's shares are as our DFT code divides it among the atoms, and another division would give other shares.", "caution": "Some of these results are doubtful; see the notes after them.", "zero_of_the_shifts": "The blank only adds HfO₂ to HfO₂, which should shift nothing, yet its vacuum step lies 0.26 ± 0.05 V from that of the stack with no layer, for an unknown cause. So the zero of these shifts is unsure by about that much, and those from the blank were mostly more negative than the measured ones. This layer's mean shift is negative from the blank and positive from the stack with no layer, so the calculation doesn't show which way it moves a threshold.", "threshold_shift_of_all_cells_V": {"mean": -0.26, "standard_error": 0.074, "cells": 127, "mean_from_the_stack_with_no_layer": 0.009}, "r2SCAN": {"vacuum_step_hafnia_less_silica_eV": -1.223, "slab_gap_eV": 4.016, "highest_filled_state_shares": {"Si": 0.0, "O": 0.95, "Hf": 0.05, "Ta": 0.0, "Pr": 0.0}, "lowest_empty_state_shares": {"Si": 0.01, "O": 0.37, "Hf": 0.1, "Ta": 0.51, "Pr": 0.01}, "threshold_shift_V": -0.378, "largest_force_left_eV_per_angstrom": 0.372, "dopants": {"Pr": {"effective_coordination_number": 4.56, "oxygen_bond_angstrom": 2.398, "share_of_its_oxygens_on_Si": 0.82, "share_of_its_oxygens_on_Hf": 0.18}, "Ta": {"effective_coordination_number": 5.12, "oxygen_bond_angstrom": 1.933, "share_of_its_oxygens_on_Si": 0.33, "share_of_its_oxygens_on_Hf": 0.6}}, "Si_O_Si_bridges": 40, "oxygens_on_one_Si": 16, "O_O_bonds": 0}, "structure_from_the_learned_potentials": {"cell_angstrom": [10.5, 10.5, 30.0], "elements": "Si Si Si Si O Si O O O O O O O O Si O Si O O O O Si Si O Si O Si Si O Si O Si O O Si O O Si Si O Si O O O Si O Si O O O O O O O O Si O O O Si O O O O O O Si O O O Si O O O O Hf Hf Hf O O Hf O Hf O Hf O O Hf O O Hf Hf O O Hf Hf O O Hf Hf O O O O Hf O O Hf O Hf O O Hf O O O O O O O Hf O O O O Hf Hf O O O O O Hf Hf O O O O O O O O Hf Hf O O Ta O O O Pr Ta O O Ta O Pr O O Ta O O O Ta O O O O O Ta", "tags": "10110101010010101001100110010000001010010001110011011111001011010101111012222222211112211112212111111122111221212121221211121121221112221212222211111111111111111111111111", "positions_angstrom": [[3.767, 1.543, 13.964], [0.029, 0.477, 6.433], [5.357, 1.252, 11.209], [1.815, 2.804, 9.824], [0.359, 4.674, 5.794], [8.81, 3.145, 11.643], [9.82, 3.483, 7.816], [9.274, 1.568, 11.83], [0.684, 6.24, 8.004], [6.823, 0.888, 11.669], [0.181, 1.954, 5.782], [3.672, 9.9, 8.085], [7.281, 1.579, 14.272], [10.15, 7.222, 5.805], [4.63, 3.837, 9.723], [7.643, 7.976, 5.883], [0.022, 5.562, 9.285], [6.54, 6.491, 7.681], [8.519, 3.264, 5.513], [4.959, 0.204, 10.05], [5.432, 10.34, 18.58], [5.299, 6.483, 8.693], [2.772, 0.63, 7.484], [5.674, 8.173, 12.046], [8.273, 0.31, 11.371], [7.267, 3.893, 7.735], [9.726, 9.904, 8.954], [4.074, 7.902, 12.227], [4.418, 3.445, 8.185], [9.18, 8.419, 6.31], [9.658, 9.838, 5.634], [4.358, 3.107, 6.614], [4.987, 6.878, 5.602], [2.139, 1.494, 8.712], [9.737, 6.02, 11.979], [1.559, 10.446, 6.642], [1.254, 10.156, 16.391], [0.732, 6.16, 6.374], [6.57, 6.749, 6.093], [5.172, 8.017, 9.257], [3.713, 6.039, 6.265], [9.44, 8.628, 7.929], [3.912, 6.239, 7.869], [5.436, 2.742, 10.576], [4.276, 9.335, 9.538], [3.391, 8.858, 10.919], [8.556, 4.02, 8.69], [9.779, 0.637, 7.878], [3.155, 3.009, 13.768], [8.486, 9.476, 12.234], [2.232, 6.563, 5.872], [1.417, 2.073, 11.18], [5.354, 5.297, 9.805], [7.573, 3.528, 12.605], [8.389, 3.235, 10.082], [7.383, 3.135, 14.169], [7.074, 5.351, 5.442], [8.817, 5.601, 9.013], [0.797, 4.106, 9.571], [9.993, 3.36, 6.205], [0.157, 6.392, 10.669], [3.11, 3.757, 10.292], [3.708, 4.437, 5.917], [0.452, 9.696, 9.947], [3.584, 1.677, 6.525], [0.808, 9.148, 13.744], [7.146, 3.866, 6.111], [0.225, 6.548, 13.188], [4.34, 1.107, 12.46], [8.421, 10.365, 9.831], [10.482, 7.833, 14.223], [5.812, 2.971, 5.88], [0.732, 5.64, 20.74], [0.758, 6.532, 24.505], [7.761, 6.531, 24.498], [4.261, 10.413, 23.027], [6.01, 2.577, 24.128], [7.76, 10.414, 23.029], [6.01, 4.048, 22.735], [9.513, 6.576, 22.542], [9.51, 2.577, 24.134], [6.49, 1.739, 17.065], [3.93, 8.897, 18.348], [7.828, 5.07, 20.898], [9.41, 1.293, 20.426], [6.012, 6.575, 22.542], [9.511, 4.048, 22.744], [1.939, 6.048, 16.639], [2.592, 3.063, 20.044], [3.957, 9.913, 16.412], [6.047, 0.697, 20.297], [7.761, 5.162, 23.025], [7.756, 3.725, 24.555], [8.788, 6.151, 16.26], [0.761, 5.164, 23.03], [6.907, 3.148, 18.377], [4.205, 5.431, 20.818], [7.803, 10.434, 20.912], [7.02, 0.172, 15.653], [2.507, 1.092, 20.377], [3.718, 3.26, 17.345], [9.75, 0.535, 18.59], [2.507, 1.328, 22.545], [2.509, 9.301, 22.744], [9.557, 5.001, 19.724], [0.739, 0.363, 20.87], [4.763, 1.437, 15.234], [0.758, 10.415, 23.03], [6.012, 1.325, 22.545], [4.422, 1.27, 17.274], [2.507, 6.579, 22.547], [10.015, 3.148, 20.119], [4.26, 5.163, 23.026], [3.013, 7.8, 16.813], [4.262, 6.53, 24.5], [0.309, 5.452, 17.867], [9.509, 9.299, 22.739], [4.261, 3.722, 24.553], [9.016, 0.381, 15.793], [6.011, 9.297, 22.738], [6.243, 6.263, 20.263], [7.528, 2.144, 19.886], [5.321, 7.64, 19.152], [0.76, 1.282, 24.505], [8.579, 4.114, 18.019], [7.464, 7.208, 17.26], [2.51, 2.576, 24.13], [0.1, 2.662, 16.748], [7.759, 8.973, 24.555], [0.757, 8.974, 24.556], [2.559, 8.299, 19.69], [8.905, 7.997, 14.376], [2.469, 6.526, 20.427], [2.509, 7.827, 24.132], [4.261, 8.972, 24.554], [0.76, 3.725, 24.558], [5.765, 4.728, 18.965], [7.76, 1.282, 24.504], [4.198, 0.117, 20.952], [4.26, 1.28, 24.499], [2.51, 4.049, 22.741], [9.51, 1.328, 22.548], [6.011, 7.825, 24.128], [9.509, 7.826, 24.128], [3.393, 5.603, 15.152], [3.476, 8.479, 13.681], [3.87, 3.986, 19.05], [1.004, 7.556, 15.507], [6.26, 6.684, 14.062], [6.026, 3.903, 14.706], [2.17, 4.74, 12.926], [2.491, 9.181, 15.245], [2.906, 0.478, 18.525], [7.294, 9.07, 16.904], [9.766, 4.51, 16.359], [2.883, 5.598, 18.55], [1.497, 10.381, 11.813], [0.828, 4.889, 15.348], [6.548, 9.386, 14.256], [10.377, 0.832, 16.889], [5.84, 6.116, 16.732], [2.602, 0.415, 14.212], [8.61, 3.71, 15.064], [7.339, 8.157, 13.098], [5.04, 2.301, 19.307], [3.58, 6.377, 12.176], [8.29, 6.647, 12.084], [9.892, 4.346, 12.038], [7.957, 6.733, 19.11], [5.28, 5.569, 15.083]]}, "structure_after_r2SCAN": {"cell_angstrom": [10.5, 10.5, 30.0], "elements": "Si Si Si Si O Si O O O O O O O O Si O Si O O O O Si Si O Si O Si Si O Si O Si O O Si O O Si Si O Si O O O Si O Si O O O O O O O O Si O O O Si O O O O O O Si O O O Si O O O O Hf Hf Hf O O Hf O Hf O Hf O O Hf O O Hf Hf O O Hf Hf O O Hf Hf O O O O Hf O O Hf O Hf O O Hf O O O O O O O Hf O O O O Hf Hf O O O O O Hf Hf O O O O O O O O Hf Hf O O Ta O O O Pr Ta O O Ta O Pr O O Ta O O O Ta O O O O O Ta", "tags": "10110101010010101001100110010000001010010001110011011111001011010101111012222222211112211112212111111122111221212121221211121121221112221212222211111111111111111111111111", "positions_angstrom": [[3.832, 1.435, 13.872], [0.029, 0.477, 6.433], [5.367, 1.218, 11.142], [1.815, 2.79, 9.833], [0.359, 4.674, 5.794], [8.806, 3.122, 11.621], [9.82, 3.483, 7.816], [9.27, 1.549, 11.807], [0.684, 6.24, 8.004], [6.831, 0.898, 11.621], [0.181, 1.954, 5.782], [3.672, 9.9, 8.085], [7.283, 1.534, 14.095], [10.15, 7.222, 5.805], [4.623, 3.84, 9.721], [7.643, 7.976, 5.883], [0.033, 5.538, 9.268], [6.54, 6.491, 7.681], [8.519, 3.264, 5.513], [5.032, 0.176, 9.967], [5.552, 10.022, 18.345], [5.299, 6.483, 8.693], [2.772, 0.63, 7.484], [5.689, 8.128, 11.938], [8.272, 0.296, 11.349], [7.267, 3.893, 7.735], [9.726, 9.904, 8.954], [4.087, 7.826, 12.108], [4.418, 3.445, 8.185], [9.18, 8.419, 6.31], [9.658, 9.838, 5.634], [4.358, 3.107, 6.614], [4.987, 6.878, 5.602], [2.139, 1.494, 8.712], [9.786, 5.958, 11.935], [1.559, 10.446, 6.642], [1.334, 9.966, 16.306], [0.732, 6.16, 6.374], [6.57, 6.749, 6.093], [5.202, 8.017, 9.227], [3.713, 6.039, 6.265], [9.44, 8.628, 7.929], [3.912, 6.239, 7.869], [5.417, 2.728, 10.563], [4.306, 9.326, 9.494], [3.407, 8.842, 10.852], [8.556, 4.02, 8.69], [9.779, 0.637, 7.878], [3.355, 2.945, 13.69], [8.433, 9.445, 12.206], [2.232, 6.563, 5.872], [1.443, 2.073, 11.204], [5.364, 5.29, 9.797], [7.575, 3.565, 12.582], [8.373, 3.222, 10.068], [7.482, 3.089, 14.136], [7.074, 5.351, 5.442], [8.817, 5.601, 9.013], [0.805, 4.085, 9.557], [9.993, 3.36, 6.205], [0.19, 6.371, 10.64], [3.106, 3.756, 10.299], [3.708, 4.437, 5.917], [0.446, 9.718, 9.954], [3.584, 1.677, 6.525], [0.82, 9.059, 13.629], [7.146, 3.866, 6.111], [0.266, 6.45, 13.147], [4.311, 0.952, 12.343], [8.406, 10.344, 9.811], [10.512, 7.75, 14.15], [5.812, 2.971, 5.88], [1.011, 5.268, 20.511], [0.916, 6.159, 24.222], [7.919, 6.159, 24.215], [4.419, 10.04, 22.744], [6.168, 2.204, 23.845], [7.918, 10.042, 22.746], [6.168, 3.675, 22.452], [9.67, 6.204, 22.259], [9.667, 2.204, 23.851], [6.649, 1.54, 16.937], [3.878, 8.715, 18.235], [7.989, 4.799, 20.527], [9.535, 0.912, 20.146], [6.17, 6.203, 22.259], [9.669, 3.675, 22.46], [2.043, 5.908, 16.508], [2.677, 2.739, 19.804], [4.028, 9.731, 16.226], [6.191, 0.388, 20.04], [7.919, 4.79, 22.742], [7.914, 3.352, 24.272], [8.966, 5.923, 16.126], [0.919, 4.792, 22.747], [7.063, 2.949, 18.259], [4.344, 4.941, 20.575], [7.939, 10.075, 20.631], [7.207, 0.099, 15.458], [2.605, 0.8, 20.167], [3.783, 2.937, 17.156], [9.757, 0.297, 18.27], [2.665, 0.955, 22.262], [2.667, 8.928, 22.461], [9.843, 4.58, 19.572], [0.864, -0.017, 20.59], [4.9, 1.251, 15.074], [0.916, 10.042, 22.747], [6.17, 0.952, 22.262], [4.568, 1.034, 17.09], [2.664, 6.206, 22.264], [10.273, 2.741, 19.881], [4.418, 4.791, 22.743], [3.085, 7.641, 16.655], [4.42, 6.157, 24.217], [0.454, 5.237, 17.74], [9.667, 8.926, 22.456], [4.419, 3.35, 24.27], [9.206, 0.41, 15.367], [6.169, 8.924, 22.455], [6.304, 6.004, 19.985], [7.68, 1.854, 19.724], [4.885, 7.351, 19.443], [0.918, 0.91, 24.222], [8.761, 3.848, 17.855], [7.755, 7.262, 16.95], [2.668, 2.204, 23.847], [0.36, 2.504, 16.651], [7.917, 8.601, 24.272], [0.915, 8.602, 24.273], [2.336, 8.05, 19.364], [8.925, 7.893, 14.349], [2.71, 6.33, 20.154], [2.667, 7.454, 23.849], [4.419, 8.599, 24.271], [0.918, 3.352, 24.275], [5.855, 4.535, 18.576], [7.918, 0.909, 24.221], [4.318, -0.232, 20.664], [4.417, 0.908, 24.216], [2.668, 3.677, 22.458], [9.668, 0.955, 22.265], [6.169, 7.453, 23.845], [9.667, 7.453, 23.845], [3.525, 5.483, 15.048], [3.506, 8.413, 13.542], [3.968, 3.689, 18.86], [1.063, 7.441, 15.397], [6.274, 6.495, 13.82], [6.29, 3.886, 14.953], [2.232, 4.643, 12.864], [2.559, 9.054, 15.128], [3.028, 0.213, 18.325], [7.72, 9.14, 16.753], [9.947, 4.294, 16.22], [3.024, 5.317, 18.309], [1.602, 10.351, 11.79], [0.997, 4.73, 15.186], [6.56, 9.168, 14.261], [10.472, 0.691, 16.629], [5.952, 6.477, 16.549], [2.617, 0.364, 14.152], [8.861, 3.485, 14.893], [7.337, 8.056, 12.982], [5.202, 2.065, 19.148], [3.586, 6.315, 12.037], [8.338, 6.585, 12.023], [9.926, 4.295, 11.99], [7.695, 6.83, 18.845], [5.413, 5.549, 15.066]]}, "notes_on_the_results": {"known_limit": "Where our DFT code holds a lanthanide's 4f shell in the core, it uses pslibrary's PAW files with an added f projector. That projector was set by agreement with VASP, so a repeat in VASP isn't wholly independent. "}, "run_times": ["melt and quench of 2 cells with the learned potential PET-MAD, 64 runs (170 atoms): 3,091 to 5,997 s each on 4 vCPUs (AMD EPYC, Intel Xeon).", "r²SCAN relaxation in our DFT code, 128 runs (170 atoms): 136 to 836 s each on 16 vCPUs (AMD EPYC, Intel Xeon).", "HSE06 single point in our DFT code, 4 runs (170 atoms): 491 to 578 s each on 16 vCPUs (AMD EPYC)."]}